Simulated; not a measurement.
{"formula": "C15H13F2NO4", "space_group": "P-1", "property": "effective masses", "method": {"name": "r²SCAN+rVV10 without spin–orbit coupling or phonons, as the bare bands' conductivity masses, averaged over each edge's carriers at 300 K", "program": "The DFT code and BoltzTraP2 26.3.1"}, "notes": ["A carrier's mass is the harmonic mean over directions.", "The distance to the next band is the least at one k-point, among the states within 0.1 eV of the edge.", "A density-of-states mass gives the effective density of states at 300 K, and can lie under the conductivity mass where a band isn't parabolic.", "Values are capped at 50 mₑ. A heavier mass is only rough, and the interpolation's noise can make it far too light.", "Coordinates of k are in the reciprocal axes of the conventional cell.", "The remaining notes are on the crystal's structure and ground state.", "In a crystal of molecules, the gap in r²SCAN+rVV10 was typically 35 to 45% narrower than by G₀W₀ in our tests."], "structure": {"cell": {"a": 5.59, "b": 6.916, "c": 16.84, "alpha": 80.51, "beta": 88.15, "gamma": 81.95}, "sites": [["C", "2i", 0.0034, 0.2487, 0.0208], ["C", "2i", 0.0546, 0.2607, 0.8017], ["C", "2i", 0.0747, 0.7089, 0.0627], ["C", "2i", 0.092, 0.7535, 0.8385], ["C", "2i", 0.1402, 0.1522, 0.1814], ["C", "2i", 0.1613, 0.7047, 0.9184], ["C", "2i", 0.1694, 0.007, 0.5906], ["C", "2i", 0.1886, 0.6607, 0.2212], ["C", "2i", 0.238, 0.158, 0.0409], ["C", "2i", 0.2315, 0.4376, 0.3534], ["C", "2i", 0.2574, 0.6404, 0.3074], ["C", "2i", 0.2593, 0.4189, 0.4453], ["C", "2i", 0.3053, 0.1089, 0.121], ["C", "2i", 0.3083, 0.1786, 0.5652], ["C", "2i", 0.3472, 0.6096, 0.1625], ["H", "2i", -0.0208, 0.0478, 0.5748], ["H", "2i", 0.1433, 0.749, 0.337], ["H", "2i", 0.1925, 0.1129, 0.2439], ["H", "2i", 0.184, 0.963, 0.6557], ["H", "2i", 0.2193, 0.7221, 0.7908], ["H", "2i", 0.2419, 0.88, 0.5624], ["H", "2i", 0.2375, 0.3089, 0.5916], ["H", "2i", 0.3412, 0.6315, 0.9352], ["H", "2i", 0.3662, 0.1282, -0.0065], ["H", "2i", 0.4453, 0.6638, 0.3118], ["H", "2i", 0.4853, 0.0349, 0.1371], ["H", "2i", 0.5003, 0.1393, 0.5787], ["H", "2i", 0.5328, 0.5508, 0.1781], ["O", "2i", 0.0988, 0.2377, 0.8844], ["O", "2i", 0.2239, 0.2106, 0.7595], ["O", "2i", 0.2424, 0.5617, 0.4789], ["O", "2i", 0.2936, 0.2306, 0.4777], ["N", "2i", 0.2932, 0.6317, 0.0833], ["F", "2i", 0.008, 0.3881, 0.3406], ["F", "2i", 0.3959, 0.2984, 0.3249]], "relaxed_in": "r²SCAN+rVV10", "starting_structure": "a measured one from the Crystallography Open Database"}, "values": {"electron_mass_mₑ": 5.9, "electron_masses_by_direction_mₑ": {"at 4° from a": 2.5, "at 10° from the normal to the ac plane": 9.5, "normal to the ab plane": "over 50"}, "electron_density_of_states_mass_mₑ": 5.1, "effective_density_of_conduction_states_at_300_K_per_cm3": 2.9e+20, "conduction_bottom_at": "zone-boundary point k = (0.5, 0.5, 0.5)", "distance_to_the_next_conduction_band_eV": 0.08, "hole_mass_mₑ": 7.0, "hole_masses_by_direction_mₑ": {"along b": 2.5, "at 9° from the normal to the ab plane": "over 50", "at 9° from the normal to the bc plane": "over 50"}, "hole_density_of_states_mass_mₑ": 6.4, "effective_density_of_valence_states_at_300_K_per_cm3": 4.1e+20, "valence_top_at": "zone-boundary point k = (0.5, 0, 0.5)", "distance_to_the_next_valence_band_eV": 0.31}, "ground_state": {"method": "r²SCAN+rVV10", "program": "dft", "energy_above_hull_meV_per_atom": 268, "magnetic_order": "none"}, "notes_on_the_results": {"notes": ["Electrons, whose edge lies at the zone-boundary point k = (0.5, 0.5, 0.5): 2.51 mₑ at 4° from a, 9.52 at 10° from the normal to the ac plane and 1800 normal to the ab plane, with a harmonic mean of 5.95. Their density-of-states mass, with all bands and valleys, is 5.09 mₑ. At the edge's own wavevector, the next band lies 0.32 eV higher. Among the states within 0.1 eV of the edge, that vertical distance falls to about 0.08 eV.", "Holes, whose edge lies at the zone-boundary point k = (0.5, 0, 0.5): 2.53 mₑ along b, 52 at 9° from the normal to the ab plane and 87 at 9° from the normal to the bc plane, with a harmonic mean of 7.03. Their density-of-states mass, with all bands and valleys, is 6.39 mₑ. At the edge's own wavevector, the next band lies 0.49 eV lower. Among the states within 0.1 eV of the edge, that vertical distance falls to about 0.31 eV.", "The remaining notes are on the crystal's structure and ground state.", "Its volume ends 7% smaller than in the measured structure from which it began. The calculation leaves out thermal and zero-point expansion."], "on_the_method": {"known_error": "We have no test on crystals of molecules or on bands as narrow as its electrons' and holes', whose masses depend strongly on the functional, and whose real carriers often hop as small polarons."}}, "run_times": {"this_property": ["r²SCAN+rVV10 single point with band energies, 5 runs (70 atoms, 16 k-points): from 14 s (bands at 50 k-points) to 2.5 min (bands at 320 k-points) on 16 vCPUs, summing to 4.4 min.", "BoltzTraP2, band interpolation and Boltzmann transport (70 atoms, 4 bands, 451 irreducible k-points): 5 s on 4 vCPUs (AMD EPYC).", "Together these used 70 vCPU-minutes."]}}